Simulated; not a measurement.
{"formula": "Li2Ba2CeS5", "space_group": "C2/m", "property": "refractive index and optical absorption", "method": {"name": "r²SCAN by independent particles, moved to HSE06's gap, without excitons, local fields, phonons or spin–orbit coupling", "program": "dft", "known_error": "In our tests on 54 crystals with direct gaps over 1.2 eV, it missed the refractive index measured below the gap by 3% on average, while Abbe numbers were about a quarter too high, and absorption near the edge was often only half the measured."}, "notes": ["r²SCAN misplaces the f levels of Ce, so the transitions from or to them are unreliable.", "The onsets share the error of HSE06's gap. In our three tests on gaps that end in an empty f level, HSE06 without spin–orbit coupling lay 0 to 1.1 eV above the measured optical gap.", "The remaining notes are on the crystal's structure and ground state.", "r²SCAN leaves the 4f electron of trivalent Ce at the Fermi level, which can make an insulator a metal. A partly filled 4f shell has several states in r²SCAN, and a calculation can end in one that is up to 0.1 eV per atom above the lowest.", "The gap in r²SCAN is typically 20 to 30% too narrow, by our tests."], "caution": "Some of these results are doubtful; see the notes after them.", "values": {"refractive_index_at_long_wavelengths": 2.26, "electronic_permittivity": 5.11, "refractive_index_at_589_nm": 2.44, "refractive_index_at_589_nm_by_polarisation": {"at 17° from a": 2.3, "along b": 2.46, "at 45° from c": 2.54}, "birefringence_at_long_wavelengths": 0.175, "birefringence_at_589_nm": 0.241, "abbe_number": null, "onset_of_direct_absorption_at_1_per_μm_eV": 2.5, "onset_above_band_gap_eV": 0.33, "onset_of_direct_absorption_at_10_per_μm_eV": 2.95, "direct_absorption_at_589_nm_per_μm": 0, "efficiency_of_an_ideal_solar_cell_0.5_μm_thick_by_direct_absorption_percent": 10.9}, "structure": {"cell": {"a": 13.707, "b": 4.205, "c": 9.71, "beta": 118.17}, "sites": [["Li", "4i", 0.4293, 0, 0.6763], ["Ba", "4i", 0.172, 0, 0.7133], ["Ce", "2a", 0, 0, 0], ["S", "2d", 0, 0.5, 0.5], ["S", "4i", 0.1542, 0, 0.2997], ["S", "4i", 0.3943, 0, 0.065]], "relaxed_in": "r²SCAN", "starting_structure": "a guess, made by putting other elements into another crystal's structure, and relaxing or resizing it with learned potentials"}, "ground_state": {"method": "r²SCAN", "program": "dft", "energy_above_hull_meV_per_atom": 0, "magnetic_order": "none"}, "notes_on_the_results": {"notes": ["Every transition is moved up by 1.14 eV, which makes the least direct gap 2.36 eV, as in HSE06. The band gap in HSE06 is 2.18 eV, and without phonons nothing is absorbed between the two.", "The transition across r²SCAN's least direct gap, at Γ, is forbidden or nearly so: its Kane energy 2|p|²/m is under 0.01 eV. The first transition at that point whose mean Kane energy is 1 eV or more lies 2.76 eV higher.", "Some polarisation reaches 1 per μm at 2.48 eV, and at 2.58 eV all of them do, a spread of 0.09 eV. The first polarisation lies along b and the last at 9° from a, 90° apart.", "Up to 9 eV, the mean ε₂, smoothed by 0.1 eV, has peaks of 3.4 at 3.8 eV and 8.2 at 7.9 eV.", "The mean index rises by 0.2842 from 656 to 486 nm, for an Abbe number of 5.1, which doesn't count, since the crystal absorbs at or near those wavelengths.", "Sunlight (AM1.5G) offers 11.0 mA/cm² above the band gap of 2.18 eV, of which a film 500 nm thick on a mirror, with no reflection at its front, absorbs 6.3 by direct transitions. With only the radiative loss of a perfect absorber with that gap, a film's efficiency would be 10.9%.", "Spin–orbit coupling, which is left out, narrows the least direct gap by 0.11 eV, and may move the onsets by as much.", "The remaining notes are on the crystal's structure and ground state.", "Its Ce comes out tetravalent, with no moment, which is doubtful in a compound without N, O, F or Cl: in our tests Ce was trivalent in all 30 such compounds that had a gap and a measured structure, though most of their formulas ask for that. So the real crystal, if it exists, may have moments on Ce, and then a narrower gap or none, whatever the method's usual error."]}, "run_times": {"this_property": ["HSE06 single point with band energies (10 atoms, 81 k-points, bands at 6 k-points): 2.0 min on 16 vCPUs (Intel Xeon).", "r²SCAN single point with independent-particle optics (10 atoms, 81 k-points, 102 bands, k·p interpolation between the k-points): 65 s on 4 vCPUs (Intel Xeon).", "r²SCAN single point with independent-particle optics (10 atoms, 81 k-points, 1 k-point for the optics, 38 empty bands): 26 s on 4 vCPUs (Intel Xeon).", "Together these used 38 vCPU-minutes."]}}